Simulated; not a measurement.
{"material": "amorphous GaYO₃ on SiGe", "family": "amorphous insulators on silicon, germanium and other cubic channels", "design": {"channel": "SiGe", "host": "Ga", "guest": "Y", "share": 0.5, "nitrogen": 0}, "what": "one periodic stack of amorphous GaYO₃ and SiGe(001), with two interfaces", "formula": "Ga25Y25Ge44O91Si44", "method": "A stack is periodic, with two abrupt interfaces on SiGe(001), and has no native oxide, interlayer, hydrogen or fixed charge. The insulator has just enough extra anions to take the electrons of the faces' cut bonds. The channel is an unstrained, ordered cell of eight atoms, and not a random alloy. The insulator was melted and quenched between the faces by the learned potential PET-MAD, with every mass set to 25 u, under restraints that keep the channel whole, its back bonds free of anions, the anions apart and the film unpolarised. Then r²SCAN relaxed it for up to about eight steps at one k-point, with the channel's inner planes held, and lined up the two sides by the potentials at their atoms. The insulator's edges are medians over 6 cells of the glass alone, which PET-MAD quenched and r²SCAN relaxed. They are from PBE0 with 1/ε∞ of exact exchange, in one snapshot of PET-MAD's zero-point and 300 K vibrations. The channel's edges are HSE06's at r²SCAN's lattice, with the valence edge raised as spin–orbit coupling raises r²SCAN's. The code is our DFT code, but for the channel's lattice and spin–orbit shift and the glass's ε∞, which are VASP's.", "check_against_measurements": {"summary": "This method failed its check, against internal photoemission from one group on 12 channels and photoemission from seven groups on silicon. Between channels, a change in the insulator's conduction edge over the channel's valence edge was 0.68 eV off (root mean square), where 0.5 was allowed and predicting no change gives 0.70. A change of insulator was 0.69 eV off for electrons, against 0.64, and 0.87 for holes, against 0.92. Without silica, both were about twice as far off as predicting no change. Against internal photoemission, the conduction edges of insulators other than silica lay 0.5 eV too low on silicon, on average, and 0.5 eV too high on germanium. Barriers for holes were 0.7 eV too high on average, and Al₂O₃'s and HfO₂'s on silicon 0.9 to 2.3 eV too high. Nine of the alloy channels weren't compared, SiGe among them. The channel's gap, which the barrier for electrons subtracts, is unchecked, as are the density, the permittivity and the bonds.", "properties": {}}, "caveats": ["The potential feels no long-range field, and it sets where the ions near the interface end up, and so the interface's dipole. Melting eight pairs again in r²SCAN moved their mean barriers by up to 0.7 eV, and the standard errors leave that out.", "A stack has a gap if r²SCAN gives it over 0.3 eV at its one k-point. The others are averaged in, and the mean is unsound if they are the majority.", "By our own rule, a cell is partly crystallised if its cations' strongest Bragg peak is over half a perfect crystal's. Glassy ones have 0.15 to 0.4 of it, and some lie between.", "The hybrid's gaps of these glasses can miss those of real films by about 2 eV either way. Silica's is 9.9 eV against a measured 8.9 (Afanas'ev and Stesmans, 2000)."], "this_stack": {"electron_barrier_ev": 0.466, "hole_barrier_ev": 4.076, "r2scan_gap_at_one_k_point_ev": 0.809}, "mean_of_all_stacks": {"electron_barrier_ev": 0.997, "hole_barrier_ev": 3.546, "percent_with_a_gap": 90.0}, "partly_crystallised": false, "strongest_bragg_peak_of_the_cations": 0.213, "mean_atom_of_the_channel_faces": {"bonds_to_insulator_anions": 2.125, "bonds_to_insulator_cations": 0.0, "bonds_along_the_face": 0.0, "share_with_under_four_bonds": 0.0}, "largest_force_left_ev_angstrom": 0.076, "quench_ps": 13.8, "structure_from_learned_potential": {"lattice_angstrom": [[11.106, 0.0, 0.0], [0.0, 11.106, 0.0], [0.0, 0.0, 31.719]], "sites_fractional": [["Si", 0.0168, 0.0146, 0.4364], ["Ge", 0.2168, 0.2296, 0.4514], ["Si", 0.0196, 0.4255, 0.4605], ["Ge", 0.2688, 0.784, 0.4422], ["Si", 0.4889, 0.9964, 0.4423], ["Ge", 0.7833, 0.2691, 0.4344], ["Si", 0.5228, 0.5129, 0.4368], ["Ge", 0.7345, 0.7178, 0.4363], ["Si", 0.1232, 0.3786, 0.3971], ["Ge", 0.3771, 0.134, 0.3984], ["Si", 0.125, 0.8784, 0.3933], ["Ge", 0.3832, 0.6319, 0.3975], ["Si", 0.6302, 0.3787, 0.3935], ["Ge", 0.8888, 0.1264, 0.391], ["Si", 0.621, 0.8766, 0.3983], ["Ge", 0.9023, 0.6098, 0.3985], ["Si", 0.0099, 0.2552, 0.3496], ["Ge", 0.2524, 0.0069, 0.3514], ["Si", 0.0024, 0.7496, 0.3511], ["Ge", 0.2493, 0.5055, 0.3535], ["Si", 0.5046, 0.2508, 0.3519], ["Ge", 0.747, 0.0004, 0.3522], ["Si", 0.5046, 0.7541, 0.3513], ["Ge", 0.7561, 0.5068, 0.3512], ["Si", 0.1223, 0.125, 0.3064], ["Ge", 0.3778, 0.375, 0.3064], ["Si", 0.1223, 0.625, 0.3064], ["Ge", 0.3778, 0.875, 0.3064], ["Si", 0.6223, 0.125, 0.3064], ["Ge", 0.8778, 0.375, 0.3064], ["Si", 0.6223, 0.625, 0.3064], ["Ge", 0.8778, 0.875, 0.3064], ["Si", 0.0027, 0.0, 0.2626], ["Ge", 0.2472, 0.25, 0.2626], ["Si", 0.0027, 0.5, 0.2626], ["Ge", 0.2472, 0.75, 0.2626], ["Si", 0.5027, 0.0, 0.2626], ["Ge", 0.7472, 0.25, 0.2626], ["Si", 0.5027, 0.5, 0.2626], ["Ge", 0.7472, 0.75, 0.2626], ["Si", 0.1223, 0.375, 0.2188], ["Ge", 0.3778, 0.125, 0.2188], ["Si", 0.1223, 0.875, 0.2188], ["Ge", 0.3778, 0.625, 0.2188], ["Si", 0.6223, 0.375, 0.2188], ["Ge", 0.8778, 0.125, 0.2188], ["Si", 0.6223, 0.875, 0.2188], ["Ge", 0.8778, 0.625, 0.2188], ["Si", 0.0027, 0.25, 0.1751], ["Ge", 0.2472, 0.0, 0.1751], ["Si", 0.0027, 0.75, 0.1751], ["Ge", 0.2472, 0.5, 0.1751], ["Si", 0.5027, 0.25, 0.1751], ["Ge", 0.7472, 0.0, 0.1751], ["Si", 0.5027, 0.75, 0.1751], ["Ge", 0.7472, 0.5, 0.1751], ["Si", 0.1223, 0.125, 0.1313], ["Ge", 0.3778, 0.375, 0.1313], ["Si", 0.1223, 0.625, 0.1313], ["Ge", 0.3778, 0.875, 0.1313], ["Si", 0.6223, 0.125, 0.1313], ["Ge", 0.8778, 0.375, 0.1313], ["Si", 0.6223, 0.625, 0.1313], ["Ge", 0.8778, 0.875, 0.1313], ["Si", 0.9992, 0.0032, 0.0883], ["Ge", 0.2498, 0.2515, 0.0844], ["Si", 0.0015, 0.5002, 0.0861], ["Ge", 0.2538, 0.7459, 0.0879], ["Si", 0.5062, 0.9963, 0.0855], ["Ge", 0.7478, 0.247, 0.0866], ["Si", 0.4989, 0.5008, 0.0874], ["Ge", 0.7484, 0.7517, 0.085], ["Si", 0.1204, 0.3811, 0.0397], ["Ge", 0.3889, 0.1244, 0.0408], ["Si", 0.1245, 0.8741, 0.0488], ["Ge", 0.3841, 0.6267, 0.041], ["Si", 0.6109, 0.3693, 0.0446], ["Ge", 0.897, 0.1429, 0.0428], ["Si", 0.6268, 0.8757, 0.0377], ["Ge", 0.8815, 0.6275, 0.0409], ["Si", 0.0646, 0.2498, 0.9838], ["Ge", 0.2379, 0.0059, 0.0027], ["Si", 0.0222, 0.7497, 0.0012], ["Ge", 0.2293, 0.5337, 0.9938], ["Si", 0.5237, 0.23, 0.9942], ["Ge", 0.7521, 0.0269, 0.9971], ["Si", 0.5312, 0.7221, 0.9961], ["Ge", 0.7315, 0.5028, 0.0027], ["Y", 0.3734, 0.0005, 0.5289], ["O", 0.3288, 0.6702, 0.7336], ["O", 0.0875, 0.1381, 0.8008], ["O", 0.8136, 0.2894, 0.7682], ["O", 0.9151, 0.6186, 0.8905], ["O", 0.3004, 0.3346, 0.8679], ["O", 0.3461, 0.0247, 0.8557], ["O", 0.6, 0.6981, 0.8889], ["Ga", 0.9559, 0.5177, 0.8457], ["O", 0.5414, 0.943, 0.7342], ["Y", 0.7744, 0.2423, 0.9268], ["Y", 0.0059, 0.0167, 0.9329], ["O", 0.5754, 0.8377, 0.6546], ["Y", 0.4283, 0.6002, 0.9042], ["O", 0.4215, 0.6573, 0.5251], ["Y", 0.1148, 0.6831, 0.6487], ["O", 0.05, 0.8551, 0.6245], ["O", 0.478, 0.7862, 0.7977], ["O", 0.2874, 0.3238, 0.643], ["O", 0.5631, 0.3309, 0.8099], ["O", 0.5592, 0.9169, 0.8613], ["O", 0.6644, 0.048, 0.7996], ["Y", 0.3527, 0.4914, 0.6731], ["Y", 0.4058, 0.9126, 0.91], ["O", 0.1127, 0.1081, 0.9889], ["Ga", 0.7017, 0.8986, 0.7532], ["O", 0.1145, 0.1403, 0.886], ["Y", 0.2834, 0.7361, 0.5626], ["O", 0.6349, 0.1594, 0.8878], ["O", 0.5927, 0.5165, 0.5591], ["Ga", 0.7863, 0.6721, 0.7801], ["O", 0.9802, 0.0898, 0.5662], ["Ga", 0.8857, 0.9925, 0.5288], ["O", 0.304, 0.7652, 0.8794], ["O", 0.6573, 0.0913, 0.6535], ["O", 0.6147, 0.6143, 0.4583], ["O", 0.5408, 0.3297, 0.636], ["O", 0.8815, 0.3819, 0.4564], ["O", 0.1578, 0.0987, 0.6328], ["O", 0.1292, 0.6209, 0.5759], ["Ga", 0.8962, 0.2153, 0.5932], ["O", 0.7698, 0.4301, 0.954], ["O", 0.9123, 0.5695, 0.7879], ["O", 0.2826, 0.5352, 0.9416], ["O", 0.4557, 0.4374, 0.4735], ["O", 0.3812, 0.5782, 0.8252], ["O", 0.7244, 0.7537, 0.5901], ["O", 0.109, 0.3327, 0.4888], ["Y", 0.6943, 0.686, 0.6601], ["O", 0.7673, 0.1789, 0.4794], ["Ga", 0.6604, 0.1636, 0.5208], ["Ga", 0.8979, 0.4801, 0.6326], ["O", 0.9521, 0.2223, 0.9524], ["O", 0.6739, 0.4704, 0.7436], ["O", 0.047, 0.8916, 0.8805], ["Ga", 0.4747, 0.2876, 0.763], ["O", 0.794, 0.0267, 0.7282], ["O", 0.2529, 0.9554, 0.9501], ["Ga", 0.7163, 0.4067, 0.7989], ["O", 0.2268, 0.8418, 0.7935], ["Y", 0.4889, 0.2851, 0.8812], ["Y", 0.7317, 0.0068, 0.8669], ["Y", 0.4677, 0.9951, 0.8033], ["O", 0.9159, 0.4123, 0.6867], ["O", 0.8033, 0.4253, 0.8493], ["Y", 0.6169, 0.7099, 0.5333], ["Y", 0.0988, 0.2884, 0.661], ["Ga", 0.2376, 0.0487, 0.6806], ["O", 0.6578, 0.6062, 0.8101], ["O", 0.4959, 0.869, 0.5582], ["O", 0.1908, 0.7565, 0.4904], ["O", 0.4087, 0.4167, 0.7363], ["O", 0.0229, 0.5383, 0.4946], ["Ga", 0.7344, 0.1521, 0.7639], ["Ga", 0.6067, 0.7615, 0.8366], ["Y", 0.9882, 0.7377, 0.4958], ["Ga", 0.8942, 0.7997, 0.6049], ["O", 0.7321, 0.0264, 0.5462], ["O", 0.5238, 0.6113, 0.6873], ["Ga", 0.5489, 0.0679, 0.6959], ["O", 0.4015, 0.0944, 0.6702], ["O", 0.7384, 0.7456, 0.7294], ["Y", 0.1233, 0.4468, 0.549], ["Ga", 0.4116, 0.2227, 0.63], ["O", 0.9009, 0.18, 0.6513], ["Ga", 0.1724, 0.2919, 0.8995], ["O", 0.7795, 0.7495, 0.4898], ["O", 0.0706, 0.7001, 0.7199], ["O", 0.5552, 0.4541, 0.897], ["O", 0.5546, 0.2838, 0.5381], ["O", 0.1139, 0.5975, 0.8437], ["Y", 0.0865, 0.7114, 0.904], ["Ga", 0.8161, 0.0469, 0.6695], ["Y", 0.7262, 0.5533, 0.8995], ["O", 0.1146, 0.6507, 0.979], ["Y", 0.0277, 0.5097, 0.7335], ["O", 0.5942, 0.2064, 0.729], ["O", 0.2203, 0.9255, 0.5615], ["O", 0.397, 0.1439, 0.5791], ["O", 0.38, 0.9026, 0.4617], ["Ga", 0.3295, 0.7364, 0.8223], ["O", 0.875, 0.142, 0.8687], ["O", 0.9123, 0.6461, 0.6363], ["O", 0.0532, 0.3661, 0.8572], ["O", 0.9929, 0.367, 0.6], ["O", 0.4577, 0.7651, 0.9548], ["O", 0.7582, 0.2689, 0.5708], ["Y", 0.6353, 0.9402, 0.6019], ["Ga", 0.2003, 0.7778, 0.7407], ["Y", 0.1643, 0.9884, 0.84], ["O", 0.1468, 0.3776, 0.7654], ["O", 0.324, 0.412, 0.5507], ["O", 0.1473, 0.4918, 0.6755], ["O", 0.6537, 0.1592, 0.9831], ["O", 0.6313, 0.6207, 0.979], ["O", 0.5369, 0.0579, 0.4865], ["O", 0.1188, 0.1021, 0.4559], ["Ga", 0.1003, 0.9885, 0.5945], ["O", 0.9836, 0.8278, 0.9604], ["Ga", 0.0019, 0.2113, 0.8444], ["O", 0.7992, 0.0169, 0.9411], ["Y", 0.7144, 0.3536, 0.6924], ["Y", 0.5054, 0.5818, 0.7605], ["Ga", 0.4529, 0.4981, 0.5272], ["Y", 0.2269, 0.4575, 0.8221], ["Y", 0.4156, 0.7846, 0.6826], ["O", 0.1617, 0.3224, 0.9542], ["O", 0.9494, 0.9467, 0.4763], ["O", 0.2484, 0.8943, 0.6998], ["Ga", 0.6372, 0.377, 0.5883], ["O", 0.732, 0.469, 0.6331], ["O", 0.3571, 0.1731, 0.7756], ["O", 0.3039, 0.184, 0.4981], ["O", 0.7491, 0.8267, 0.807], ["Ga", 0.1942, 0.2165, 0.765], ["O", 0.8142, 0.9063, 0.641], ["O", 0.4606, 0.2599, 0.9505], ["O", 0.3123, 0.6822, 0.6352], ["O", 0.9381, 0.8439, 0.5505], ["Ga", 0.3902, 0.2643, 0.5375], ["O", 0.1609, 0.1652, 0.7121]]}, "structure_after_r2scan": {"lattice_angstrom": [[11.106, 0.0, 0.0], [0.0, 11.106, 0.0], [0.0, 0.0, 31.719]], "sites_fractional": [["Si", 0.0178, 0.011, 0.4347], ["Ge", 0.2366, 0.2081, 0.4405], ["Si", 0.0023, 0.4125, 0.4659], ["Ge", 0.2641, 0.7791, 0.4399], ["Si", 0.4886, 0.9851, 0.4393], ["Ge", 0.7777, 0.2692, 0.434], ["Si", 0.5202, 0.5102, 0.4354], ["Ge", 0.7344, 0.7132, 0.4346], ["Si", 0.1201, 0.3699, 0.4036], ["Ge", 0.3856, 0.1201, 0.3933], ["Si", 0.1198, 0.8711, 0.3919], ["Ge", 0.379, 0.628, 0.397], ["Si", 0.627, 0.3751, 0.3929], ["Ge", 0.8869, 0.1271, 0.3916], ["Si", 0.6227, 0.8695, 0.3972], ["Ge", 0.9019, 0.6084, 0.3979], ["Si", 0.0101, 0.2542, 0.3505], ["Ge", 0.2482, 1.0, 0.3498], ["Si", 0.9972, 0.7463, 0.3495], ["Ge", 0.2426, 0.4985, 0.3548], ["Si", 0.5043, 0.2504, 0.3501], ["Ge", 0.7469, 0.9993, 0.3519], ["Si", 0.5013, 0.7509, 0.3507], ["Ge", 0.7543, 0.5044, 0.3509], ["Si", 0.1223, 0.125, 0.3064], ["Ge", 0.3778, 0.375, 0.3064], ["Si", 0.1223, 0.625, 0.3064], ["Ge", 0.3778, 0.875, 0.3064], ["Si", 0.6223, 0.125, 0.3064], ["Ge", 0.8778, 0.375, 0.3064], ["Si", 0.6223, 0.625, 0.3064], ["Ge", 0.8778, 0.875, 0.3064], ["Si", 0.0027, 0.0, 0.2626], ["Ge", 0.2472, 0.25, 0.2626], ["Si", 0.0027, 0.5, 0.2626], ["Ge", 0.2472, 0.75, 0.2626], ["Si", 0.5027, 0.0, 0.2626], ["Ge", 0.7472, 0.25, 0.2626], ["Si", 0.5027, 0.5, 0.2626], ["Ge", 0.7472, 0.75, 0.2626], ["Si", 0.1223, 0.375, 0.2188], ["Ge", 0.3778, 0.125, 0.2188], ["Si", 0.1223, 0.875, 0.2188], ["Ge", 0.3778, 0.625, 0.2188], ["Si", 0.6223, 0.375, 0.2188], ["Ge", 0.8778, 0.125, 0.2188], ["Si", 0.6223, 0.875, 0.2188], ["Ge", 0.8778, 0.625, 0.2188], ["Si", 0.0027, 0.25, 0.1751], ["Ge", 0.2472, 0.0, 0.1751], ["Si", 0.0027, 0.75, 0.1751], ["Ge", 0.2472, 0.5, 0.1751], ["Si", 0.5027, 0.25, 0.1751], ["Ge", 0.7472, 0.0, 0.1751], ["Si", 0.5027, 0.75, 0.1751], ["Ge", 0.7472, 0.5, 0.1751], ["Si", 0.1223, 0.125, 0.1313], ["Ge", 0.3778, 0.375, 0.1313], ["Si", 0.1223, 0.625, 0.1313], ["Ge", 0.3778, 0.875, 0.1313], ["Si", 0.6223, 0.125, 0.1313], ["Ge", 0.8778, 0.375, 0.1313], ["Si", 0.6223, 0.625, 0.1313], ["Ge", 0.8778, 0.875, 0.1313], ["Si", 0.9977, 0.004, 0.0882], ["Ge", 0.248, 0.2525, 0.0847], ["Si", 0.9993, 0.5009, 0.0858], ["Ge", 0.2526, 0.7463, 0.0883], ["Si", 0.5032, 0.9975, 0.0855], ["Ge", 0.7462, 0.2478, 0.0872], ["Si", 0.497, 0.502, 0.0876], ["Ge", 0.7475, 0.7512, 0.0855], ["Si", 0.1194, 0.3809, 0.0398], ["Ge", 0.3831, 0.1243, 0.0404], ["Si", 0.1217, 0.8716, 0.0491], ["Ge", 0.3812, 0.6274, 0.041], ["Si", 0.6099, 0.3703, 0.0454], ["Ge", 0.8951, 0.1451, 0.0425], ["Si", 0.6239, 0.8747, 0.0384], ["Ge", 0.8772, 0.6268, 0.04], ["Si", 0.0612, 0.2445, 0.9861], ["Ge", 0.2325, 0.0018, 0.0029], ["Si", 0.021, 0.7466, 0.0016], ["Ge", 0.2286, 0.53, 0.994], ["Si", 0.5212, 0.2328, 0.9963], ["Ge", 0.7492, 0.0258, 0.9998], ["Si", 0.5262, 0.7247, 0.9965], ["Ge", 0.7246, 0.5038, 0.0022], ["Y", 0.3597, 0.9952, 0.5249], ["O", 0.3192, 0.6666, 0.7326], ["O", 0.0752, 0.1393, 0.8006], ["O", 0.7973, 0.2856, 0.7627], ["O", 0.9085, 0.6171, 0.8891], ["O", 0.2941, 0.3227, 0.8683], ["O", 0.332, 0.0113, 0.8526], ["O", 0.5989, 0.6998, 0.8871], ["Ga", 0.9482, 0.5202, 0.8434], ["O", 0.5352, 0.9406, 0.7322], ["Y", 0.77, 0.237, 0.9311], ["Y", 0.0014, 0.0136, 0.9333], ["O", 0.5638, 0.8305, 0.6514], ["Y", 0.4256, 0.6053, 0.9067], ["O", 0.4172, 0.6523, 0.5234], ["Y", 0.1069, 0.6726, 0.6452], ["O", 0.0411, 0.8475, 0.6238], ["O", 0.4626, 0.7862, 0.7979], ["O", 0.2716, 0.3165, 0.6386], ["O", 0.5519, 0.3358, 0.8069], ["O", 0.551, 0.9169, 0.8606], ["O", 0.6496, 0.0619, 0.8027], ["Y", 0.3483, 0.4812, 0.6687], ["Y", 0.3949, 0.9111, 0.9086], ["O", 0.1039, 0.1002, 0.9903], ["Ga", 0.6934, 0.8862, 0.7461], ["O", 0.1088, 0.1341, 0.8856], ["Y", 0.2777, 0.7307, 0.5602], ["O", 0.6289, 0.1628, 0.8902], ["O", 0.5861, 0.5106, 0.5584], ["Ga", 0.7704, 0.6618, 0.7749], ["O", 0.9697, 0.0816, 0.5669], ["Ga", 0.8801, 0.9881, 0.5269], ["O", 0.2973, 0.757, 0.8795], ["O", 0.6465, 0.084, 0.6512], ["O", 0.6131, 0.6109, 0.457], ["O", 0.5205, 0.3282, 0.6323], ["O", 0.8599, 0.3943, 0.4559], ["O", 0.144, 0.0917, 0.6332], ["O", 0.1234, 0.6169, 0.5746], ["Ga", 0.8892, 0.2108, 0.5924], ["O", 0.7611, 0.4301, 0.9532], ["O", 0.9055, 0.5731, 0.7857], ["O", 0.2788, 0.5303, 0.9411], ["O", 0.455, 0.4327, 0.4722], ["O", 0.3691, 0.573, 0.8225], ["O", 0.7157, 0.7486, 0.5876], ["O", 0.0607, 0.3178, 0.4992], ["Y", 0.6813, 0.676, 0.6559], ["O", 0.7653, 0.1758, 0.4788], ["Ga", 0.6493, 0.1503, 0.5164], ["Ga", 0.8869, 0.4733, 0.6312], ["O", 0.9543, 0.2246, 0.9512], ["O", 0.6738, 0.4777, 0.7423], ["O", 0.0401, 0.8875, 0.8803], ["Ga", 0.464, 0.2818, 0.7611], ["O", 0.7821, 0.0213, 0.7263], ["O", 0.2464, 0.957, 0.9493], ["Ga", 0.7074, 0.4028, 0.7962], ["O", 0.2079, 0.8308, 0.7934], ["Y", 0.4844, 0.289, 0.8827], ["Y", 0.72, 0.0122, 0.8673], ["Y", 0.461, 0.9922, 0.8022], ["O", 0.9104, 0.4127, 0.6865], ["O", 0.7964, 0.428, 0.8451], ["Y", 0.6118, 0.706, 0.5299], ["Y", 0.0876, 0.2841, 0.6606], ["Ga", 0.2278, 0.0459, 0.6802], ["O", 0.6424, 0.6086, 0.8072], ["O", 0.4863, 0.8663, 0.5549], ["O", 0.19, 0.7558, 0.4895], ["O", 0.4038, 0.4091, 0.732], ["O", 0.0196, 0.5376, 0.4939], ["Ga", 0.7214, 0.1448, 0.7621], ["Ga", 0.5974, 0.7616, 0.8343], ["Y", 0.9862, 0.7331, 0.4941], ["Ga", 0.8858, 0.7947, 0.6029], ["O", 0.7247, 0.0186, 0.5437], ["O", 0.5128, 0.6056, 0.6857], ["Ga", 0.537, 0.065, 0.6932], ["O", 0.3904, 0.0908, 0.6673], ["O", 0.7332, 0.7367, 0.7233], ["Y", 0.1171, 0.4368, 0.5489], ["Ga", 0.3961, 0.2164, 0.6255], ["O", 0.8892, 0.178, 0.6514], ["Ga", 0.1687, 0.2828, 0.9019], ["O", 0.7772, 0.7468, 0.4882], ["O", 0.0643, 0.6965, 0.7165], ["O", 0.548, 0.4597, 0.8947], ["O", 0.5501, 0.2726, 0.5361], ["O", 0.1061, 0.5953, 0.8426], ["Y", 0.0792, 0.7085, 0.9043], ["Ga", 0.8057, 0.0424, 0.667], ["Y", 0.7208, 0.552, 0.8979], ["O", 0.1133, 0.6474, 0.9793], ["Y", 0.0261, 0.5096, 0.7326], ["O", 0.5829, 0.2009, 0.7268], ["O", 0.2142, 0.9207, 0.5617], ["O", 0.3824, 0.1387, 0.5746], ["O", 0.3748, 0.8989, 0.4584], ["Ga", 0.3162, 0.7305, 0.8218], ["O", 0.8679, 0.1407, 0.8698], ["O", 0.9032, 0.6386, 0.6328], ["O", 0.046, 0.3645, 0.8596], ["O", 0.9838, 0.3619, 0.6003], ["O", 0.4539, 0.768, 0.9546], ["O", 0.7494, 0.2627, 0.5726], ["Y", 0.6252, 0.9345, 0.599], ["Ga", 0.1911, 0.7743, 0.7392], ["Y", 0.1494, 0.983, 0.8374], ["O", 0.1413, 0.377, 0.7665], ["O", 0.3193, 0.4054, 0.5479], ["O", 0.1428, 0.485, 0.6746], ["O", 0.6478, 0.1561, 0.9855], ["O", 0.622, 0.6198, 0.9786], ["O", 0.5321, 0.0503, 0.4836], ["O", 0.1304, 0.0894, 0.4517], ["Ga", 0.0915, 0.9811, 0.594], ["O", 0.9826, 0.8237, 0.9603], ["Ga", 0.9961, 0.2103, 0.8465], ["O", 0.7953, 0.0185, 0.9433], ["Y", 0.7125, 0.3504, 0.6936], ["Y", 0.4897, 0.5744, 0.7593], ["Ga", 0.4481, 0.4935, 0.5256], ["Y", 0.2182, 0.45, 0.8247], ["Y", 0.4055, 0.7774, 0.6807], ["O", 0.1684, 0.3073, 0.9568], ["O", 0.9518, 0.9463, 0.4756], ["O", 0.2447, 0.8938, 0.7007], ["Ga", 0.6268, 0.3684, 0.5869], ["O", 0.7214, 0.4616, 0.6337], ["O", 0.3473, 0.1697, 0.7755], ["O", 0.305, 0.1802, 0.4922], ["O", 0.7332, 0.8254, 0.8004], ["Ga", 0.1842, 0.2153, 0.765], ["O", 0.8046, 0.9026, 0.6383], ["O", 0.4653, 0.2689, 0.9518], ["O", 0.3046, 0.6757, 0.6332], ["O", 0.932, 0.8392, 0.549], ["Ga", 0.3857, 0.2595, 0.5328], ["O", 0.1538, 0.1634, 0.7121]]}, "definitions": "The barrier for holes is the channel's valence edge less the insulator's, and that for electrons is the insulator's conduction edge less the channel's. By our own rule, the glass's valence edge passes over one filled level for every 20 anions, which in oxides usually puts it 0.2 to 0.7 eV under the highest, and with nitrogen can put it further. Its conduction edge passes over up to as many empty levels that are spread over fewer than ten atoms.", "run_times": ["r²SCAN and HSE06 on the channel's crystal in our DFT code (8 atoms): 40 s on 16 vCPUs (AMD EPYC).", "melt, quench and vibrations of the glass with PET-MAD, 6 runs (110 atoms): 2,255 to 2,352 s each on 4 vCPUs (AMD EPYC).", "r²SCAN relaxation of the glass in our DFT code, 6 runs (110 atoms): 158 to 882 s each on 16 vCPUs (AMD EPYC, Intel Xeon).", "levels of the glass in our DFT code, once with HSE06 and twice with dielectric-dependent PBE0, 6 runs (110 atoms): 280 to 1,529 s each on 16 vCPUs (AMD EPYC, Intel Xeon).", "melt and quench of the insulator on the channel with PET-MAD, 10 runs (229 atoms): 613 to 1,664 s each on 16 vCPUs (AMD EPYC, Intel Xeon).", "r²SCAN relaxation of the stack in our DFT code, 10 runs (229 atoms): 154 to 571 s each on 16 vCPUs (AMD EPYC, Intel Xeon)."]}